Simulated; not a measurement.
{"formula": "Sc5Mg2Ir2Pd", "space_group": "P4/mbm", "property": "Bader charges", "method": {"name": "r²SCAN, with Bader's analysis of the density", "program": "our DFT code", "known_error": "In our tests on over 100 crystals, our DFT code's and VASP's mean charges of an element differed by 0.01 e in the median, and by about 0.3 e at most, in perchlorates, where our DFT code's match a calculation with all the electrons."}, "notes": ["Sites are numbered by element in the order of the structure's list, and are given only where an element's atoms differ by 0.05 e or more.", "A Bader charge is not an oxidation state: in a salt it's usually smaller, and in an alloy it also counts how the atoms share the space.", "Our own script averages the atoms' charges, and gives any maximum of the density on a bond between two like atoms of a non-metal or metalloid to those atoms.", "Electrons between the atoms, as in an electride, count as an atom's unless the density has a maximum there.", "The values leave out spin–orbit coupling."], "structure": {"cell": {"a": 11.064, "c": 3.382}, "sites": [["Sc", "2c", 0, 0.5, 0.5], ["Sc", "8j", 0.069, 0.1981, 0.5], ["Mg", "4g", 0.1761, 0.6761, 0], ["Ir", "4g", 0.3654, 0.8654, 0], ["Pd", "2a", 0, 0, 0]], "relaxed_in": "r²SCAN", "starting_structure": "a calculated one from the Alexandria database"}, "values": {"mean_charges_e": {"Sc": 1.4, "Mg": 0.7, "Ir": -3.13, "Pd": -2.16}, "charges_of_unlike_sites_e": {"Sc1": 1.47, "Sc2": 1.38}, "mean_basin_volumes_Å3": {"Sc": 13.1, "Mg": 15.9, "Ir": 38.4, "Pd": 32.8}}, "ground_state": {"method": "r²SCAN", "program": "our DFT code", "energy_above_hull_meV_per_atom": 87, "magnetic_order": "none"}, "run_times": {"this_property": ["Our DFT code, r²SCAN single point with Bader charges (20 atoms, 256 k-points): 18 s on 16 vCPUs (Intel Xeon)."]}}